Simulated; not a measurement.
{"formula": "Eu3Al2As4", "space_group": "C2/c", "property": "surface energy and work function", "of": {"face": "(0 0 1)", "terminations": ["half a plane of Eu, with Al at 1.10 Å beneath it as cut", "half a plane of Eu, with Al at 1.10 Å beneath it as cut"]}, "method": {"name": "r²SCAN+rVV10 on a slab", "program": "dft", "known_error": "In our r²SCAN tests on four faces of Fe and Ni, work functions were 0.25 to 1.0 eV too low, and Fe's mean surface energy matched measurement; other magnets' are untested."}, "notes": ["The slab was started in the crystal's magnetic order, and no other was tried at the face.", "The surface stress is rough: in our test on one face of a metal, it went from 0.8 to 1.9 N/m with the mesh and the thickness.", "The moments are sizes, for each element's outermost atoms, however deep those lie. Each is within a sphere whose radius is about 0.4 of its atom's shortest bond, so a change in that bond at the face changes the value by that alone.", "The cut leaves half of one plane on each side, and a face that ends in a whole plane can have very different values.", "The cut breaks 10.3 Eu–As (2.98 to 3.41 Å), 2.9 Al–As (2.45 Å), 1.5 Eu–Al (3.51 Å) and 1.5 Eu–Eu (3.75 Å) bonds per nm², for the two new faces together.", "The slab's two sides end in the same planes, but their atoms may lie differently, so its energy and stress are their means, and any pair of numbers has one for each.", "The slab is bare and stoichiometric. A learned potential (PET-OMat) chose its cut and starting positions, from which r²SCAN+rVV10 relaxed it, with its middle held. A reconstruction may have been missed, and no other thickness was tried.", "The remaining notes are on the crystal's structure and ground state.", "r²SCAN can make the volume of a compound of divalent Eu 5% too small."], "caution": "The crystal's structure or ground state is in some doubt; see the notes after the results.", "values": {"mean_surface_energy_J_per_m2": 0.81, "work_function_eV": [2.81, 2.83], "mean_tensile_surface_stress_averaged_over_directions_N_per_m": 0.4, "outer_atoms_move_out_from_slab_middle_A": [{"Eu": 0.05}, {"Eu": 0.04}], "moment_within_spheres_of_topmost_atoms_μB": [{"Eu": 6.9}, {"Eu": 6.9}], "their_moment_within_spheres_in_the_crystal_μB": [{"Eu": 6.8}, {"Eu": 6.8}]}, "structure": {"cell": {"a": 13.251, "b": 10.296, "c": 6.667, "beta": 90.59}, "sites": [["Eu", "4e", 0, 0.0983, 0.25], ["Eu", "8f", 0.1204, 0.3722, 0.9689], ["Al", "8f", 0.2049, 0.1243, 0.5849], ["As", "8f", 0.1131, 0.3267, 0.4749], ["As", "8f", 0.1569, 0.0857, 0.9339]], "relaxed_in": "r²SCAN+rVV10", "starting_structure": "a calculated one from the Materials Project", "slab": {"atoms": 72, "thickness_A": 13.3, "surface_cell": {"a": 8.39, "b": 16.78, "gamma": 75.7}}}, "ground_state": {"method": "r²SCAN+rVV10", "program": "dft", "energy_above_hull_meV_per_atom": 0, "magnetic_order": "ferromagnetic"}, "notes_on_the_results": {"notes": ["The slab has a gap of 0.15 eV, at whose middle the Fermi level is taken.", "Another cut of this face gives 0.83 J/m², as the mean of its two sides.", "The remaining notes are on the crystal's structure and ground state.", "r²SCAN puts europium's filled 4f states too high, which often closes a gap, and then makes its magnetic order unreliable. In that functional the crystal's electrons nearly fill whole bands, so the real one may well be a semiconductor.", "r²SCAN+rVV10 can choose the wrong magnetic order in a metal."]}, "run_times": {"this_property": ["The learned potential PET-OMat, first guess at the structure, which DFT may not use (18 atoms): 12 s on 4 vCPUs (AMD EPYC).", "The learned potential PET-OMat, screening and relaxations of candidate slabs, 3 runs (at most 96 atoms): from 88 s (1 face) to 5.0 min (13 faces) on 16 vCPUs (AMD EPYC), summing to 10 min.", "r²SCAN+rVV10 relaxation in a fixed cell, 4 runs (spin-polarised, cell with vacuum): from 3.6 min (72 atoms, 12 k-points, 4 steps) to 9.1 min (36 atoms, 25 k-points, 10 steps) on 16 vCPUs, summing to 21 min.", "r²SCAN+rVV10 relaxation in a fixed cell (72 atoms, 15 k-points, spin-polarised, cell with vacuum, 5 steps): 14 min on 32 vCPUs (Intel Xeon).", "r²SCAN+rVV10 single point, 9 runs (spin-polarised): from 64 s (18 atoms, 490 k-points) to 8.5 min (72 atoms, 28 k-points, cell with vacuum) on 16 vCPUs, summing to 40 min.", "r²SCAN+rVV10 single point with band energies, 3 runs (spin-polarised, cell with vacuum): from 6.0 min (36 atoms, 63 k-points, bands at 20 k-points) to 39 min (72 atoms, 28 k-points, bands at 17 k-points) on 16 vCPUs, summing to 52 min.", "Together these used 40 vCPU-hours.", "These runs were for 5 cuts of its faces together."]}}